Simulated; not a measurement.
{"material": "amorphous Y₀.₇Ta₀.₃O₁.₅₄N₀.₁₇ on GaN", "family": "amorphous insulators on GaN and silicon carbide", "design": {"channel": "GaN", "host": "Y", "guest": "Ta", "share": 0.3, "nitrogen": 0.1}, "what": "one cell of amorphous Y₀.₇Ta₀.₃O₁.₅₄N₀.₁₇", "formula": "Ta11Y25N6O56", "method": "Quenched from the melt with the learned potential PET-MAD, which also gave the vibrations, and relaxed with its cell in r²SCAN (our DFT code). The gap with vibrations is from one snapshot, so its difference from the gap at rest is noisy. A gap is at Γ. It passes over one filled level for every 20 anions, and up to as many empty ones that are spread over fewer than ten atoms. The optical permittivity is from r²SCAN in VASP.", "check_against_measurements": {"summary": "Barriers for holes were compared with 18 photoemission values from three groups, mostly of simple oxides on GaN. A change of insulator within one group's values was 0.63 eV off, against 1.03 eV for predicting no change, but among the metal oxides alone it was hardly better than predicting no change. Barriers for electrons failed the same check (1.6 eV off, no better than no change), and oxynitrides, the interface's own dipole and the other properties are unchecked.", "properties": {"barrier for holes": {"bar": "missed, with an error in a change of 0.63 eV, where 0.5 was allowed and predicting no change gives 1.03", "least_change_taken_as_resolved": "0.65 eV"}}, "failed": {"barrier for electrons": "an error in a change of 1.63 eV, against a bar of 0.50 and 1.60 for predicting no change"}}, "known_limit": "Against 12 measured cases on GaN and SiC, ten of this method's conduction edges were within about 0.8 eV, as often high as low. MgO's was about 3 eV too low, and that of an oxide of Al and Ti 1.5 eV too high. So a change in the barrier for electrons between insulators was no better than predicting none.", "caveats": ["By our own rule, a cell is partly crystallised if its cations' strongest Bragg peak is over half a perfect crystal's. Glassy ones have 0.15 to 0.4 of it, and some lie between.", "The hybrid's gaps of these glasses can miss those of real films by about 2 eV either way. Silica's is 9.9 eV against a measured 8.9 (Afanas'ev and Stesmans, 2000), and MgO's barriers on GaN are 2.3 eV for holes and 0.1 for electrons, against a measured 1.2 and 2.8 (Supardan and colleagues, 2019)."], "quench_ps": 13.8, "partly_crystallised": false, "density_g_cm3": 5.983, "optical_permittivity_zz": 4.048, "gap_ev": {"r2scan": 4.089, "hse06": 5.054, "dielectric_dependent_pbe0": 5.79, "dielectric_dependent_pbe0_with_vibrations": 5.376}, "cations": {"Ta": {"anions_around": 5.364, "median_bond_angstrom": 1.957}, "Y": {"anions_around": 6.48, "median_bond_angstrom": 2.304}}, "largest_force_left_ev_angstrom": 0.023, "structure_from_learned_potential": {"lattice_angstrom": [[11.32, 0.0, 0.0], [0.0, 11.32, 0.0], [0.0, 0.0, 11.32]], "sites_fractional": [["N", 0.4762, 0.5934, 0.1427], ["Ta", 0.9468, 0.0662, 0.5406], ["Y", 0.5027, 0.0671, 0.5511], ["Y", 0.401, 0.9781, 0.234], ["O", 0.333, 0.3209, 0.2598], ["O", 0.3297, 0.1382, 0.6232], ["Y", 0.8577, 0.7005, 0.1703], ["Ta", 0.7956, 0.386, 0.31], ["Ta", 0.1306, 0.8286, 0.1796], ["Y", 0.3292, 0.7652, 0.4446], ["O", 0.5798, 0.026, 0.9202], ["O", 0.4958, 0.3027, 0.0976], ["Y", 0.2241, 0.412, 0.8492], ["Y", 0.5257, 0.255, 0.3113], ["O", 0.1866, 0.4088, 0.5365], ["O", 0.2356, 0.8806, 0.2983], ["O", 0.8193, 0.9694, 0.6015], ["O", 0.6247, 0.4475, 0.9098], ["Y", 0.3114, 0.5192, 0.2297], ["O", 0.2462, 0.4309, 0.0538], ["Y", 0.3771, 0.9858, 0.9259], ["Ta", 0.5557, 0.7405, 0.1751], ["O", 0.9406, 0.2859, 0.022], ["O", 0.2954, 0.9025, 0.5909], ["N", 0.4802, 0.8423, 0.0637], ["Y", 0.2012, 0.7538, 0.7141], ["O", 0.8525, 0.3598, 0.4675], ["O", 0.9451, 0.0981, 0.8462], ["N", 0.1006, 0.1546, 0.5528], ["Y", 0.7266, 0.5318, 0.7722], ["O", 0.707, 0.298, 0.193], ["O", 0.4431, 0.3165, 0.4871], ["Y", 0.9725, 0.1377, 0.189], ["O", 0.9932, 0.7845, 0.0332], ["O", 0.5967, 0.6913, 0.7923], ["O", 0.3715, 0.8084, 0.8257], ["Y", 0.6411, 0.8342, 0.9242], ["O", 0.5442, 0.9197, 0.6948], ["O", 0.7917, 0.525, 0.2221], ["N", 0.1695, 0.6116, 0.8696], ["O", 0.6461, 0.157, 0.4358], ["Y", 0.2732, 0.2446, 0.454], ["O", 0.5709, 0.0738, 0.2179], ["O", 0.2183, 0.68, 0.1513], ["O", 0.2277, 0.8698, 0.0146], ["Ta", 0.1299, 0.5492, 0.4614], ["O", 0.7428, 0.2134, 0.8889], ["O", 0.4665, 0.805, 0.3095], ["Ta", 0.3147, 0.2607, 0.088], ["O", 0.9452, 0.3174, 0.2602], ["O", 0.8053, 0.0578, 0.1429], ["Y", 0.0505, 0.9559, 0.9341], ["O", 0.6208, 0.9282, 0.4678], ["O", 0.6024, 0.439, 0.6606], ["O", 0.2024, 0.0163, 0.8076], ["O", 0.1138, 0.5072, 0.2993], ["O", 0.0419, 0.8084, 0.8103], ["O", 0.0619, 0.3207, 0.796], ["Y", 0.6925, 0.3005, 0.5595], ["O", 0.0482, 0.9364, 0.6083], ["O", 0.3514, 0.6538, 0.6623], ["N", 0.7056, 0.7777, 0.2875], ["O", 0.0663, 0.9823, 0.1309], ["O", 0.9597, 0.5558, 0.0376], ["Y", 0.6586, 0.147, 0.0593], ["Y", 0.8898, 0.8095, 0.6826], ["Y", 0.994, 0.3491, 0.6076], ["Y", 0.053, 0.4129, 0.1315], ["O", 0.39, 0.0985, 0.3849], ["Ta", 0.6556, 0.7692, 0.4538], ["Y", 0.5147, 0.3177, 0.8098], ["O", 0.9118, 0.0677, 0.3776], ["Ta", 0.9095, 0.2595, 0.8645], ["O", 0.3734, 0.4197, 0.7387], ["Ta", 0.1997, 0.0372, 0.6425], ["O", 0.8452, 0.3797, 0.7502], ["Ta", 0.013, 0.6592, 0.9144], ["O", 0.3402, 0.2591, 0.9177], ["O", 0.7726, 0.7187, 0.5575], ["Y", 0.6202, 0.4637, 0.0931], ["N", 0.5179, 0.7015, 0.5305], ["O", 0.5911, 0.18, 0.6854], ["O", 0.8904, 0.6371, 0.8013], ["O", 0.6419, 0.4031, 0.3857], ["O", 0.9906, 0.5327, 0.5414], ["O", 0.347, 0.0933, 0.0878], ["Y", 0.7227, 0.0126, 0.3197], ["O", 0.3162, 0.5728, 0.4143], ["O", 0.1549, 0.7044, 0.5246], ["O", 0.7948, 0.8886, 0.8325], ["Y", 0.4342, 0.4928, 0.5691], ["Y", 0.328, 0.7024, 0.9947], ["Ta", 0.4861, 0.7629, 0.6931], ["O", 0.8638, 0.1868, 0.6268], ["O", 0.0089, 0.7679, 0.2692], ["O", 0.151, 0.2324, 0.1276], ["O", 0.6919, 0.7022, 0.0578], ["Y", 0.7292, 0.0589, 0.7623]]}, "structure_after_r2scan": {"lattice_angstrom": [[10.92, 0.25, -0.068], [0.25, 11.674, -0.031], [-0.068, -0.031, 11.313]], "sites_fractional": [["N", 0.4704, 0.5948, 0.1303], ["Ta", 0.9481, 0.0729, 0.5428], ["Y", 0.5191, 0.0601, 0.5451], ["Y", 0.4086, 0.9747, 0.2398], ["O", 0.3267, 0.3188, 0.2579], ["O", 0.3412, 0.1258, 0.623], ["Y", 0.8702, 0.6731, 0.1765], ["Ta", 0.8095, 0.3611, 0.3079], ["Ta", 0.1254, 0.8356, 0.1769], ["Y", 0.3199, 0.7647, 0.4383], ["O", 0.579, 0.0243, 0.9185], ["O", 0.5182, 0.2967, 0.1029], ["Y", 0.2184, 0.4158, 0.8585], ["Y", 0.5229, 0.2484, 0.3056], ["O", 0.1873, 0.4126, 0.5322], ["O", 0.2342, 0.8854, 0.2969], ["O", 0.816, 0.9831, 0.6054], ["O", 0.6201, 0.4555, 0.916], ["Y", 0.3045, 0.5237, 0.2253], ["O", 0.2353, 0.4288, 0.0632], ["Y", 0.369, 0.9851, 0.9352], ["Ta", 0.5582, 0.728, 0.1728], ["O", 0.9154, 0.2954, 0.0275], ["O", 0.3013, 0.8922, 0.5945], ["N", 0.4851, 0.8446, 0.0684], ["Y", 0.2052, 0.7546, 0.7152], ["O", 0.8308, 0.368, 0.4714], ["O", 0.9333, 0.1109, 0.8495], ["N", 0.1035, 0.1579, 0.5639], ["Y", 0.7186, 0.5388, 0.7809], ["O", 0.7633, 0.2238, 0.2281], ["O", 0.4582, 0.3242, 0.4871], ["Y", 0.9639, 0.1426, 0.1793], ["O", 0.9877, 0.781, 0.0347], ["O", 0.6137, 0.7122, 0.795], ["O", 0.3755, 0.8219, 0.8261], ["Y", 0.6582, 0.8419, 0.9376], ["O", 0.5599, 0.9227, 0.684], ["O", 0.8301, 0.4815, 0.1971], ["N", 0.1752, 0.615, 0.8694], ["O", 0.651, 0.1601, 0.4382], ["Y", 0.2804, 0.244, 0.4701], ["O", 0.5714, 0.0737, 0.2157], ["O", 0.2192, 0.6878, 0.152], ["O", 0.2216, 0.8705, 0.014], ["Ta", 0.1201, 0.5509, 0.4604], ["O", 0.7218, 0.2248, 0.8871], ["O", 0.4702, 0.7968, 0.3103], ["Ta", 0.3064, 0.2589, 0.0924], ["O", 0.9793, 0.3061, 0.2827], ["O", 0.8086, 0.0308, 0.1182], ["Y", 0.0174, 0.9516, 0.9341], ["O", 0.626, 0.9289, 0.4291], ["O", 0.5959, 0.4484, 0.6644], ["O", 0.1976, 0.0213, 0.8103], ["O", 0.0973, 0.5242, 0.2949], ["O", 0.0422, 0.8093, 0.8095], ["O", 0.0535, 0.3259, 0.8048], ["Y", 0.674, 0.3016, 0.566], ["O", 0.0523, 0.9429, 0.6083], ["O", 0.3669, 0.6519, 0.6879], ["N", 0.7019, 0.7087, 0.2924], ["O", 0.0607, 0.9859, 0.127], ["O", 0.966, 0.5561, 0.0247], ["Y", 0.6545, 0.1397, 0.0566], ["Y", 0.8868, 0.8175, 0.6778], ["Y", 0.9878, 0.3503, 0.6101], ["Y", 0.0381, 0.4116, 0.1346], ["O", 0.3922, 0.1025, 0.386], ["Ta", 0.6467, 0.7681, 0.4418], ["Y", 0.5196, 0.3194, 0.8206], ["O", 0.9262, 0.0713, 0.3779], ["Ta", 0.8965, 0.2684, 0.8669], ["O", 0.3629, 0.4095, 0.7387], ["Ta", 0.2061, 0.0342, 0.6468], ["O", 0.8327, 0.3819, 0.7496], ["Ta", 0.0123, 0.6646, 0.9102], ["O", 0.3469, 0.2674, 0.9268], ["O", 0.7733, 0.7372, 0.5476], ["Y", 0.6213, 0.4589, 0.1047], ["N", 0.511, 0.7108, 0.5325], ["O", 0.5875, 0.1828, 0.6855], ["O", 0.8874, 0.6444, 0.7934], ["O", 0.6343, 0.4042, 0.3064], ["O", 0.9782, 0.5278, 0.5385], ["O", 0.3495, 0.0972, 0.0966], ["Y", 0.7371, 0.0312, 0.313], ["O", 0.3099, 0.5751, 0.4129], ["O", 0.1468, 0.6978, 0.5331], ["O", 0.8147, 0.9023, 0.8431], ["Y", 0.4194, 0.497, 0.58], ["Y", 0.3297, 0.7086, 0.992], ["Ta", 0.4916, 0.7755, 0.694], ["O", 0.8611, 0.1961, 0.6233], ["O", 0.0014, 0.7806, 0.2685], ["O", 0.1398, 0.231, 0.1068], ["O", 0.7031, 0.7016, 0.0602], ["Y", 0.7277, 0.0644, 0.7696]]}, "run_times": ["r²SCAN and HSE06 on the channel's crystal in our DFT code (4 atoms): 11 s on 16 vCPUs (Intel Xeon).", "melt, quench and vibrations of the glass with PET-MAD, 6 runs (98 atoms): 723 to 1,989 s each on 4 vCPUs (AMD EPYC, Intel Xeon).", "r²SCAN relaxation of the glass in our DFT code, 6 runs (98 atoms): 252 to 1,054 s each on 16 vCPUs (AMD EPYC, Intel Xeon).", "levels of the glass in our DFT code, once with HSE06 and twice with dielectric-dependent PBE0, 6 runs (98 atoms): 212 to 348 s each on 16 vCPUs (AMD EPYC, Intel Xeon).", "melt and quench of the insulator on the channel with PET-MAD, 10 runs (285 atoms): 1,386 to 3,590 s each on 16 vCPUs (AMD EPYC).", "r²SCAN relaxation of the stack in our DFT code, 10 runs (375 atoms): 391 to 868 s each on 16 vCPUs (AMD EPYC, Intel Xeon)."]}